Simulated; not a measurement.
{"formula": "La3MgNi8", "space_group": "R3m", "property": "orbital make-up of the electronic states", "method": {"name": "r²SCAN, with Löwdin's projections of the states", "program": "our DFT code", "known_error": "In our tests on 61 crystals, our DFT code and VASP agreed within 0.05 eV on a centre and 1 point on a share nine times in ten, but another choice of orbitals often changes a share by 10 to 60% of itself, and typically moves a centre by 0.1 eV, or by 0.3 for an early metal's d and 0.7 for a metal's p."}, "notes": ["Our DFT code projects the states on free atoms' orbitals, made orthogonal by Löwdin's method, and our own script averages over energy, so counts and shares are approximate.", "A shell's centre is the mean energy of the middle 80% of its filled states, over all its element's atoms, and its marks are the means around their 10% and 90% points. Its count includes its share of the bonds, so a formally empty shell has one too.", "Energies are from the Fermi level, and states are counted down to −12 eV, or −17 for La 5d. A shell may have gaps between its marks, so its centre is a mean and needn't be a level. Weight in a distant band can pull a mark far out, and the centre too.", "Densities of states are of both spins, and are converged to about 5%, except beside narrow peaks and in dips. Those at the Fermi level are averaged over about 0.1 eV, so beside a steep edge they take in its tail.", "The rest of the states lies in shells that aren't named, such as most elements' outer s, or in no orbital, as between the atoms. Most metals' empty p shells aren't projected on, so their neighbours' counts and shares take in part of that weight.", "The d shell of La is wide enough to take in part of the neighbours' states, so its weight in the filled states and at the Fermi level can be too high.", "The f shell of La is empty in the free atom, so its count is mixed in from other states, and its weight in the filled states and at the Fermi level depends much on the projection."], "structure": {"cell": {"a": 5.057, "c": 25.125}, "sites": [["La", "3a", 0, 0, 0], ["La", "3a", 0, 0, 0.1269], ["La", "3a", 0, 0, 0.5097], ["Mg", "3a", 0, 0, 0.6312], ["Ni", "3a", 0, 0, 0.3154], ["Ni", "3a", 0, 0, 0.8169], ["Ni", "9b", 0.1672, 0.8328, 0.9024], ["Ni", "9b", 0.1688, 0.8312, 0.3973]], "relaxed_in": "r²SCAN", "starting_structure": "a calculated one from the Alexandria database"}, "values": {"filled_shells": {"La 5d": {"electrons_per_atom": 2.7, "centre_eV": -2.8, "lower_mark_eV": -4.7, "upper_mark_eV": -0.8}, "La 4f": {"electrons_per_atom": 0.3, "centre_eV": -1.85, "lower_mark_eV": -3.3, "upper_mark_eV": -0.6}, "Ni 3d": {"electrons_per_atom": 8.9, "centre_eV": -1.83, "lower_mark_eV": -3.0, "upper_mark_eV": -0.8}}, "states_at_the_fermi_level_per_eV_per_atom": 0.51, "mean_states_per_eV_per_atom_in_ranges_from_the_fermi_level": {"−1.5 to 0 eV": 1.73, "−0.3 to 0 eV": 0.59, "0 to 0.3 eV": 0.45, "0 to 1.5 eV": 0.65}, "shares_at_the_fermi_level_percent": {"Ni 3d": 59, "La 5d": 14, "La 4f": 2, "the rest": 25}, "states_at_the_fermi_level_per_eV_per_atom_of_its_element": {"La 5d": 0.29, "La 4f": 0.04, "Ni 3d": 0.45}}, "ground_state": {"method": "r²SCAN", "program": "our DFT code", "energy_above_hull_meV_per_atom": 3, "magnetic_order": "none"}, "notes_on_the_results": {"notes": ["Within 1.5 eV of the Fermi level the density of states, per eV and atom and averaged over about 0.1 eV, is highest (3.88) at −1.15 eV. It stays above half of that from −2.73 to −0.83 eV, which reaches beyond those 1.5 eV. Within 1.5 eV of the Fermi level it is lowest (0.45) at +0.15 eV."]}, "run_times": {"this_property": ["Our DFT code, r²SCAN single point with density of states (12 atoms, 8×8×8 k-mesh, 15×15×15 k-mesh for the density of states): 87 s on 16 vCPUs (AMD EPYC)."]}}